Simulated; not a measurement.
{"formula": "Sr3Co(CN)3", "space_group": "P6_3/m", "property": "point defect", "of": {"defect": "Si on N's site"}, "method": {"name": "r²SCAN supercell at one k-point, searched from several starting structures in PBEsol, corrected for its size, and set against HSE06's band edges", "program": "VASP 6.6.1, with our DFT code for the band edges and the permittivity, and pydefect 0.10.1 for the correction", "known_error": "Twenty-four acceptors' levels were 0.26 eV from measured ones on average, and mostly too deep, and localised holes were up to 0.8 eV too deep; formation energies were 0.5 eV off for Schottky and Frenkel pairs, nearly all in halides, and a like calculation of neutral oxygen vacancies was 0.8 eV off."}, "notes": ["Charges from +1 to −1 were calculated, in a supercell of 60 atoms whose images lie 10.2 Å apart. There, at one mean-value k-point, away from Γ, VASP relaxed eight defect structures with PBEsol, and then, with r²SCAN, the best at each charge that the defect held. A relaxation stops, often at its first step in the second functional, once it is predicted to gain under 4 meV more in the first or 8 meV in the second, and that gain is counted. One that runs out of steps may have up to 50 meV left. The size correction (after Kumagai and Oba) uses a static permittivity of 10.2 to 12.8 by axis.", "N₂ is taken as no richer than at 1000 K and 1 bar, and all else is at 0 K.", "Only the nearest neighbours are listed, so longer bonds may be left out. HSE06 may make the gap of a non-magnetic compound of Co far too wide, as it does pyrite's by over 1 eV, so levels may lie nearer one edge or both than is given. The edges' error also passes into the formation energies of charged states, and of those with a shallow or localised carrier.", "The remaining notes are on the crystal's structure and ground state.", "The gap in r²SCAN is typically 20 to 30% too narrow, by our tests."], "caution": "Some of these results are doubtful; see the notes after them.", "values": {"host_band_gap_eV": 1.69, "stable_charges": [0, -1], "further_charges_may_be_stable": true, "transition_levels": [{"charges": "0/-1", "above_valence_band_eV": 0.81, "below_conduction_band_eV": 0.88, "kind": "hole localised at the defect"}], "formation_energy_with_fermi_level_at_valence_band_top_eV": {"0": 2.87, "-1": 3.68}, "formation_energy_with_fermi_level_in_mid_gap_eV": 2.84, "growth_for_these_energies": {"favours_the_defect": "most", "chemical_potentials_from_elements_at_0_K_eV": {"Si": -1.22, "N": -2.13}, "in_equilibrium_with": ["elemental Co", "solid Sr₂C₃ from our own calculations", "solid SrSiN₂ from the Materials Project"]}, "unpaired_electrons": {"0": 1, "-1": 0}}, "structure": {"cell": {"a": 8.68, "c": 5.389}, "sites": [["Sr", "6h", 0.372, 0.0655, 0.25], ["Co", "2c", "1/3", "2/3", 0.25], ["C", "6h", 0.1492, 0.6957, 0.25], ["N", "6h", 0.0236, 0.7248, 0.25]], "relaxed_in": "r²SCAN", "starting_structure": "a calculated one from the Materials Project"}, "ground_state": {"method": "r²SCAN", "program": "our DFT code", "energy_above_hull_meV_per_atom": 0, "magnetic_order": "none"}, "notes_on_the_results": {"notes": ["Aligned by the mean electrostatic potential, HSE06's valence-band top lies 0.17 eV below r²SCAN's, and its conduction-band bottom 0.29 eV above r²SCAN's, whose gap is 1.22 eV with the supercell's settings. Unless it is said below, a deep level stays put while those edges move, so its depth changes by that edge's shift.", "At the level (0/−1) the hole is localised on and around one Co (one with 3 C neighbours). Its energy is taken from the orbital that it empties, in the distorted cell with that orbital filled, since r²SCAN would spread it out, and moves with the valence-band top from r²SCAN to HSE06. In our tests holes that spread this far over their neighbours came out 0.2 to 0.3 eV too deep in a cell of the usual size. It isn't known whether the defect can turn positive, since no starting structure put a second hole into the first one's distortion.", "At a charge of −1, it has 1 C at 1.76 Å, where N had 1 C at 1.24 Å, and lies 1.0 Å off the site. At a charge of 0 the defect has the localised hole. 24% of its orbital is on one Co, with 19% on one Si nearby. The Co's 3 bonds to C, of 1.72 to 1.80 Å, hardly change. Farther out, three N at 4.17 to 6.19 Å move most, by 0.07 Å.", "The following capture's numbers are only for information, and aren't settled, since the carrier is loosely trapped, and in GaN such a one's emission came out 0.8 eV too low. At a charge of 0 the defect can capture an electron from the conduction-band bottom, which frees 0.88 eV. The atoms then move, by 1.3 amu^½ Å in mass-weighted distance, and give 0.25 eV to phonons, so the emission peaks at 0.63 eV. Of that relaxation, 0.16 eV is the correction for the cell's size, mostly for the ions' polarisation beyond it. The motion and its forces are only those within the cell. By the forces that set off that motion, the phonons' mean energy is 81 meV, and so the Huang–Rhys factor is 3.1. That makes the band 0.33 eV wide at half its height in the cold, and 0.35 eV at 300 K. The two states' parabolas cross 0.40 eV up, which is the classical barrier to capture without light. Any error in HSE06's gap passes into these energies.", "Whether the perfect crystal traps a hole as deeply isn't known."]}, "run_times": {"this_property": ["Our DFT code, r²SCAN single point (20 atoms, 45 k-points): 8 s on 4 vCPUs (Intel Xeon 6975P-C).", "Our DFT code, HSE06 single point with band energies (20 atoms, 45 k-points, bands at 1 k-point): 74 s on 16 vCPUs (AMD EPYC).", "Our DFT code, r²SCAN single point with band energies (20 atoms, 96 k-points, bands at 4 k-points): 18 s on 4 vCPUs (AMD EPYC).", "Our DFT code, r²SCAN DFPT Γ-point phonons, permittivity and Born charges with their ground state (20 atoms, 45 k-points, further k-points of its own for the field's response): 50 s on 16 vCPUs (AMD EPYC).", "pydefect, finite-size charge corrections, 23 runs: 2 to 5 s each on 4 vCPUs (AMD EPYC), summing to 75 s.", "Its runs, timed or not, include those on the perfect crystal, and any on an element, but not those behind its hull of competing phases."]}}